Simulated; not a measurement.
{"formula": "Sr2TaIr4Ge3", "space_group": "P-4m2", "property": "electric field gradients and quadrupole couplings", "method": {"name": "r²SCAN", "program": "dft", "known_error": "These runs use's own PAW data, which differ from the ground state's."}, "notes": ["The gradients are for atoms at rest. Vzz is the tensor's principal value of largest size. A coupling is the size of eQVzz/h, for the isotope's tabulated quadrupole moment Q (Stone, IAEA, INDC(NDS)-0833, 2021). A site's number counts its element's sites in the structure's order.", "Spin–orbit coupling is left out, which can move the gradients at and beside Ta and Ir. In our tests it moved some heavy elements' by next to nothing, and Bi's in Bi₂Se₃ by over half."], "caution": "Some of these results are doubtful; see the notes after them.", "structure": {"cell": {"a": 4.221, "c": 10.798}, "sites": [["Sr", "2g", 0, 0.5, 0.2609], ["Ta", "1a", 0, 0, 0], ["Ir", "1c", 0.5, 0.5, 0.5], ["Ir", "1d", 0, 0, 0.5], ["Ir", "2g", 0, 0.5, 0.866], ["Ge", "1b", 0.5, 0.5, 0], ["Ge", "2g", 0, 0.5, 0.6227]], "relaxed_in": "r²SCAN", "starting_structure": "a calculated one from the Alexandria database"}, "values": {"sites": {"Sr": {"Vzz_1e21_V_per_m2": 0.56, "asymmetry": 0.68, "isotope": "87Sr", "quadrupole_coupling_size_MHz": 4.16, "highest_NQR_line_MHz": 0.666}, "Ta": {"Vzz_1e21_V_per_m2": 1.69, "asymmetry": 0.0, "isotope": "181Ta", "quadrupole_coupling_size_MHz": 130, "highest_NQR_line_MHz": 27.8}, "Ir1": {"Vzz_1e21_V_per_m2": 15.9, "asymmetry": 0.0, "Vzz_axis": "along c", "isotope": "191Ir", "quadrupole_coupling_size_MHz": 314, "highest_NQR_line_MHz": 157}, "Ir2": {"Vzz_1e21_V_per_m2": 11.6, "asymmetry": 0.0, "Vzz_axis": "along c", "isotope": "191Ir", "quadrupole_coupling_size_MHz": 229, "highest_NQR_line_MHz": 115}, "Ir3": {"Vzz_1e21_V_per_m2": 27.0, "asymmetry": 0.26, "Vzz_axis": "at right angles to c", "isotope": "191Ir", "quadrupole_coupling_size_MHz": 532, "highest_NQR_line_MHz": 269}, "Ge1": {"Vzz_1e21_V_per_m2": -3.3, "asymmetry": 0.0, "isotope": "73Ge", "quadrupole_coupling_size_MHz": 15.7, "highest_NQR_line_MHz": 2.61}, "Ge2": {"Vzz_1e21_V_per_m2": -3.47, "asymmetry": 0.09, "isotope": "73Ge", "quadrupole_coupling_size_MHz": 16.5, "highest_NQR_line_MHz": 2.74}}}, "ground_state": {"method": "r²SCAN", "program": "dft", "energy_above_hull_meV_per_atom": 80, "magnetic_order": "none"}, "notes_on_the_results": {"notes": ["By Löwdin's projections in the DFT code, Ir1's d orbitals hold 8.10 electrons, and dxy + dx²−y² − (dxz + dyz)/2 − dz² is −0.23, with z along the axis of Vzz; Ir2's d orbitals hold 8.10 electrons, and dxy + dx²−y² − (dxz + dyz)/2 − dz² is −0.23, with z along the axis of Vzz; Ir3's d orbitals hold 8.06 electrons, and dxy + dx²−y² − (dxz + dyz)/2 − dz² is +0.06, with z along the axis of Vzz. These counts move charge from anions to cations, so they compare only between sites with like neighbours, and to about 0.03 electron. A positive imbalance makes Vzz more positive, but uneven p orbitals, which aren't counted, often outweigh it.", "The gradient at Ir1, Ir2 and Ir3 is less sure than the known error says.", "At Sr, Ta, Ge1 and Ge2, a coarser mesh of k-points may change the gradient by up to a quarter, or by 0.04 × 10²¹ V/m² where it is small."]}, "run_times": {"this_property": ["r²SCAN single point with electric field gradients (10 atoms, 1,960 k-points): 5.4 min on 4 vCPUs (Intel Xeon).", "r²SCAN single point with electric field gradients on a coarser k-mesh as a check (10 atoms, 968 k-points): 1.8 min on 4 vCPUs (Intel Xeon).", "r²SCAN single point (10 atoms, 432 k-points): 1.8 min on 4 vCPUs (Intel Xeon).", "Together these used 36 vCPU-minutes."]}}